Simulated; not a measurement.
{"formula": "LiPm2OsO6", "space_group": "P2_1/c", "property": "magnetic ground state among collinear orders", "method": {"name": "r²SCAN", "program": "our DFT code", "known_error": "On insulators without a U in our tests, it told rightly whether a magnet has a net moment or is an antiferromagnet in 124 of 135, missed measured ordered moments by 0.4 μB on average, and gave an order to 9 of 22 that really have none. Its competing phases and elements may have used any of our builds. Put on one zero, their energies agreed within 0.13 meV per atom in nine of ten, but about one magnetic run in fifty ended in another state."}, "notes": ["The moments are spins alone, and a site's is that within a sphere whose radius is about 0.4 of its atom's shortest bond. That holds only a third to three quarters of a 4d or 5d ion's spin.", "A label such as O1 counts that element's sites, in the structure's order.", "The values with spin–orbit coupling rest on a further run, with no atom moved and the spins started along c. All the others leave it out. That run, and the one without it on the same k-points, are VASP's in r²SCAN, since our DFT code can't add it with our PAW files that hold 4f electrons in the core. VASP's hold them there too.", "Pm is calculated as trivalent, with its 4f electrons held in the core, so their moment and levels are left out. Its PAW file is pslibrary's, regenerated with an added f projector that was set by agreement with VASP.", "With spin–orbit coupling a gap in r²SCAN is usually too narrow, so it needn't be nearer the real one than the gap without.", "The ground state's values with spin–orbit coupling are our DFT code's without it, plus the changes that VASP finds in r²SCAN, since our DFT code can't add it with our PAW files that hold 4f electrons in the core.", "The magnetic orders were compared without spin–orbit coupling, which is strong on Os, and can change which is lowest."], "caution": "Some of these results are doubtful; see the notes after them.", "structure": {"cell": {"a": 5.399, "b": 5.765, "c": 9.353, "beta": 124.63}, "sites": [["Li", "2a", 0, 0, 0], ["Pm", "4e", 0.2314, 0.0712, 0.7488], ["Os", "2d", 0.5, 0, 0.5], ["O", "4e", 0.1548, 0.1854, 0.4517], ["O", "4e", 0.2665, 0.7112, 0.4465], ["O", "4e", 0.3548, 0.0315, 0.2554]], "relaxed_in": "r²SCAN", "starting_structure": "a calculated one from the Alexandria database"}, "values": {"magnetic_order_without_4f_moments": "antiferromagnetic", "kind_of_order_is_decided_in_this_method": true, "net_moment_without_4f_moments_μB_per_formula_unit": 0.0, "site_moments_without_4f_moments_μB": {"Os": [1.34, -1.34], "O1": [0.13, -0.13], "O2": [0.11, -0.11], "O3": [0.12, -0.12]}, "with_spin_orbit": {"sizes_of_spin_moments_without_4f_moments_μB": {"Os": 1.31}}, "without_it_on_the_same_k_points": {"sizes_of_spin_moments_without_4f_moments_μB": {"Os": 1.35}}, "list_of_orders": [{"order": "the ground state's order (spins opposed in all of the Os–Os pairs at 5.40 Å, half at 5.49 Å and all at 5.77 Å)", "energy_meV_per_magnetic_atom": -20}, {"order": "spins opposed in none of the Os–Os pairs at 5.40 Å, half at 5.49 Å and all at 5.77 Å", "energy_meV_per_magnetic_atom": -19.5}, {"order": "spins opposed in none of the Os–Os pairs at 5.40 Å, all at 5.49 Å and none at 5.77 Å", "energy_meV_per_magnetic_atom": -18.8}, {"order": "spins opposed in all of the Os–Os pairs at 5.40 Å, none at 5.49 Å and none at 5.77 Å", "energy_meV_per_magnetic_atom": -12.4}, {"order": "parallel spins", "energy_meV_per_magnetic_atom": 0}]}, "ground_state": {"method": "r²SCAN", "program": "our DFT code", "energy_above_hull_meV_per_atom": 0}, "notes_on_the_results": {"notes": ["By their coarse meshes of k-points, the list's energies can be several meV off.", "Spins are opposed in all of the Os–Os pairs at 5.40 Å and in half at 5.49 Å. The spins form alternating (1 1 −1) layers, 3.9 Å apart.", "This is the lowest state found from nine collinear starts. The list's distances and energies, per Os, are from rougher runs with fewer k-points, on the structure relaxed from parallel spins. With the two compared states relaxed and with the full k-points, this state lies 20 meV per Os below parallel spins. The list leaves out further states, from −10.9 up.", "By our own fit to the orders' energies, the couplings compete. So a non-collinear order, which this search leaves out, may be lower.", "The ground state's band edges weren't searched for again with spin–orbit coupling, so its gap with that may be too wide.", "Without a U, the gap in r²SCAN of a compound with moments on an open d shell can be several times too narrow."]}}